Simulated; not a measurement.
{"formula": "NdPO4", "space_group": "P2_1/c", "property": "the elastic constants, and the bulk, shear and Young's moduli, in a hybrid", "method": {"name": "small strains in a hybrid, starting from the crystal as relaxed in B3LYP", "program": "dft", "run_in": "B3LYP", "as_run": ["The DFT code strained the relaxed crystal in B3LYP. Its stresses are corrected for a coarse k-mesh by runs of r²SCAN."], "in_general": "The crystal is strained slightly along each independent direction, in the hybrid that relaxed it and its own magnetic order. Each cell's atoms are relaxed on a coarse k-mesh, and r²SCAN's change of stress on a fine one corrects for that, except in a magnetic or correlated insulator, or where a strain nearly closes r²SCAN's gap. The moduli are Hill's means at 0 K. The DFT code relaxes the crystal and each strained cell's atoms, and gives the stresses. Our own scripts combine them and fit the constants.", "caveats": ["Our PAW files hold the 4f electrons of Nd in the core, as those of a trivalent ion, so its 4f moments and levels are left out unless a method treats that shell by name."]}, "notes": ["The DFT code strained the relaxed crystal in B3LYP. Its stresses are corrected for a coarse k-mesh by runs of r²SCAN."], "values": {"bulk_modulus_in_GPa": 116, "shear_modulus_in_GPa": 57, "Young's_modulus_in_GPa": 147}, "structure": {"cell": {"a": 6.481, "b": 7.046, "c": 8.206, "beta": 125.89}, "sites": [["Nd", "4e", 0.1888, 0.1559, 0.2843], ["P", "4e", 0.3074, 0.6598, 0.1973], ["O", "4e", 0.1191, 0.6706, 0.6184], ["O", "4e", 0.1873, 0.5049, 0.2492], ["O", "4e", 0.338, 0.5997, 0.0321], ["O", "4e", 0.4197, 0.2097, 0.1258]], "relaxed_in": "B3LYP", "starting_structure": "a measured one from the Crystallography Open Database"}, "notes_on_the_results": {"notes": ["Elastic constants in GPa (atoms relaxed under strains of about 1%, x along a and y in the plane of a and b): C₁₁ = 241, C₁₂ = 70.1, C₁₃ = 76.4, C₂₂ = 210, C₂₃ = 74.0, C₃₃ = 170, C₄₄ = 55.6, C₅₅ = 51.5, C₆₆ = 52.2, C₁₅ = −0.1, C₂₅ = −16.8, C₃₅ = −13.5, C₄₆ = −11.1.", "A polycrystal, by Hill's mean: bulk modulus 116 GPa, shear modulus 56.9 GPa, Young's modulus 147 GPa, Poisson's ratio 0.29.", "Held at the hybrid's lattice and not its own, and with its atoms relaxed, r²SCAN gives a bulk modulus of 109 GPa and a shear modulus of 56.0 GPa."]}, "run_times": {"this_calculation": ["r²SCAN relaxation in a fixed cell for the elastic constants, 9 runs (24 atoms, 60 k-points): from 30 s (5 steps) to 67 s (6 steps) on 16 vCPUs, summing to 6.3 min.", "B3LYP relaxation in a fixed cell for the elastic constants, 8 runs (24 atoms, 12 k-points): from 2.1 min (3 steps) to 4.3 min (5 steps) on 16 vCPUs, summing to 25 min.", "r²SCAN single point for the elastic constants, 12 runs (24 atoms): from 4 s (12 k-points) to 14 s (60 k-points) on 4 vCPUs, summing to 92 s.", "r²SCAN single point for the elastic constants, 4 runs (24 atoms, 60 k-points): 8 to 18 s each on 16 vCPUs (Intel Xeon), summing to 43 s.", "Together these used 8.7 vCPU-hours."]}}